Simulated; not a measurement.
{"formula": "ZrVTe4", "space_group": "P2/m", "property": "magnetic moments under pressure", "method": {"name": "r²SCAN+rVV10, from cells of slightly less and more volume with the shape and atoms relaxed, at 0 K", "program": "dft", "known_error": "In our tests of r²SCAN on three strongly magnetic metals, the net moment's fall with pressure was within 12% of the measured one in two of them, but three times too small in YFe₂, and in 29 crystals whose d ln m/d ln V was 1 or more, another meta-GGA found no magnetic order in half, and typically differed by a factor of two in the rest."}, "notes": ["Its molecules, chains or layers are only weakly bound to one another, so the modulus, and any slope per GPa, is rough.", "The values leave out spin–orbit coupling.", "The remaining notes are on the crystal's structure and ground state.", "r²SCAN+rVV10 can give a metal moments that are too large, or that the real one lacks, and can choose the wrong order."], "caution": "Some of these results are doubtful; see the notes after them.", "structure": {"cell": {"a": 6.677, "b": 3.819, "c": 6.633, "beta": 90.16}, "sites": [["Zr", "1a", 0, 0, 0], ["V", "1e", 0.5, 0.5, 0], ["Te", "2m", 0.3467, 0, 0.7443], ["Te", "2n", 0.1777, 0.5, 0.2694]], "relaxed_in": "r²SCAN+rVV10", "starting_structure": "a calculated one, made by putting other elements into a structure from the Materials Project or the Crystallography Open Database and relaxing it with the learned potential PET-OMat"}, "values": {"log_moment_slope_with_log_volume": 0.32, "hydrostatic_bulk_modulus_GPa": 30.8}, "ground_state": {"method": "r²SCAN+rVV10", "program": "dft", "energy_above_hull_meV_per_atom": 74, "magnetic_order": "ferromagnetic"}, "notes_on_the_results": {"notes": ["With 2% less and more volume (steps of 0.02 in ln V), and the shape and atoms relaxed, in the same magnetic order, the pressure changes by +0.67 and −0.56 GPa, which is a bulk modulus of 30.8 GPa. Each 1% of volume changes a by 0.19%, b by 0.20% and c by 0.62%, and the angles too.", "The integral of the spin density's size, which is 0.45 μB per atom, changes by −0.72% when squeezed and by +0.56% when stretched, so d ln m/d ln V is 0.32. The net moment changes by +0.005 and −0.005 μB per formula unit.", "Its elastic constants didn't settle whether the structure is mechanically stable, and these results are for it with its symmetry kept."]}, "run_times": {"this_property": ["r²SCAN+rVV10 relaxation in a fixed cell, 9 runs (6 atoms, 512 k-points, spin-polarised): from 11 s (1 step) to 50 s (4 steps) on 16 vCPUs, summing to 4.0 min."]}}